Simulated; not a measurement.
{"formula": "C10H22Cl2CuN2O8S2", "space_group": "P-1", "property": "band gap", "method": {"name": "HSE06, without phonons or spin–orbit coupling", "program": "dft", "known_error": "In our tests on nine magnetic oxides of copper, HSE06's gap was always wider than the measured one, by 1.4 eV on average."}, "notes": ["The least direct gap is taken within one spin.", "Excitations within a partly filled d shell can absorb light far below this gap.", "Coordinates of k are in the reciprocal axes of the conventional cell.", "The remaining notes are on the crystal's structure and ground state.", "r²SCAN+rVV10 can choose the wrong magnetic order, or give one to a crystal that really has none."], "caution": "The crystal's structure or ground state is in some doubt; see the notes after the results.", "structure": {"cell": {"a": 6.844, "b": 8.028, "c": 9.39, "alpha": 98.33, "beta": 111.37, "gamma": 110.43}, "sites": [["N", "2i", 0.2528, 0.242, 0.1738], ["H", "2i", 0.0227, 0.0734, 0.6655], ["H", "2i", 0.0537, 0.3335, 0.3636], ["H", "2i", 0.1941, 0.2617, 0.522], ["H", "2i", 0.2031, 0.9769, 0.6252], ["H", "2i", 0.1868, 0.3371, 0.1518], ["H", "2i", 0.3109, 0.3245, 0.9159], ["H", "2i", 0.3647, 0.1354, 0.3628], ["H", "2i", 0.4225, 0.697, 0.035], ["H", "2i", 0.4638, 0.3792, 0.421], ["H", "2i", 0.4228, 0.5466, 0.783], ["H", "2i", 0.4324, 0.7697, 0.7868], ["Cu", "1a", 0, 0, 0], ["C", "2i", 0.085, 0.9661, 0.6799], ["C", "2i", 0.1172, 0.2289, 0.3912], ["C", "2i", 0.3115, 0.2468, 0.3436], ["C", "2i", 0.418, 0.2598, 0.9791], ["C", "2i", 0.4701, 0.3035, 0.1547], ["O", "2i", 0.0255, 0.4911, 0.8361], ["O", "2i", 0.1744, 0.8172, 0.1642], ["O", "2i", 0.1909, 0.7596, 0.4083], ["O", "2i", 0.3869, 0.6542, 0.2808], ["S", "2i", 0.2515, 0.0078, 0.8923], ["Cl", "2i", 0.1815, 0.6849, 0.255]], "relaxed_in": "r²SCAN+rVV10", "starting_structure": "a measured one from the Crystallography Open Database"}, "values": {"band_gap_eV": 2.65, "gap_type": "between opposite spins", "valence_top_at": "zone-boundary point k = (0.5, 0, 0)", "conduction_bottom_at": "Γ", "least_direct_gap_eV": 3.81, "least_direct_gap_at": "zone-boundary point k = (0, 0.5, −0.5)", "sizes_of_the_largest_moments_within_atomic_spheres_μB": {"Cu": 0.58}}, "ground_state": {"method": "r²SCAN+rVV10", "program": "dft", "energy_above_hull_meV_per_atom": 531, "band_gap_eV": 1.09, "magnetic_order": "ferromagnetic", "kind_of_order_is_decided_in_this_method": false}, "notes_on_the_results": {"notes": ["The valence top is in the majority spin, and the conduction bottom in the other.", "The remaining notes are on the crystal's structure and ground state.", "The magnetic order is undecided, since the lowest states are too close to rank with confidence.", "The gap depends on the order: in r²SCAN+rVV10 and on the same k-points, another state, with opposed spins and no net moment, has a gap that is 0.06 eV wider."]}, "run_times": {"this_property": ["HSE06 single point with band energies (47 atoms, 3×3×3 k-mesh, bands at 8 k-points, spin-polarised): 77 s on 32 vCPUs (AMD EPYC)."]}}